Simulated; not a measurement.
{"formula": "Cs2CeSnSe4", "space_group": "P2/m", "property": "spin–orbit splittings at the band edges", "method": {"name": "r²SCAN with spin–orbit coupling", "program": "dft", "known_error": "In our tests on 11 semiconductors with no atom heavier than tellurium, r²SCAN's split-off energies were typically 5% under the measured ones (in Carrier and Wei, arXiv:cond-mat/0403409), while its gaps are usually too narrow, and its spin splittings have had only one test against measurement (Sakano et al., arXiv:1205.3005)."}, "notes": ["The bands, and so the gap, were made self-consistent with spin–orbit coupling, with no atom moved.", "The crystal has an inversion, which with time reversal keeps every level twofold, so no band's spins are split.", "Coordinates of k are in the reciprocal axes of the conventional cell.", "The remaining notes are on the crystal's structure and ground state.", "r²SCAN leaves the 4f electron of trivalent Ce at the Fermi level, which can make an insulator a metal. A partly filled 4f shell has several states in r²SCAN, and a calculation can end in one that is up to 0.1 eV per atom above the lowest.", "The ground state's two gaps alone don't show whether spin–orbit coupling has inverted the bands.", "With spin–orbit coupling a gap in r²SCAN+rVV10 is usually too narrow, unless the bands are inverted, so it needn't be nearer the real one than the gap without."], "caution": "Some of these results are doubtful; see the notes after them.", "values": {"r²SCAN_gap_without_the_coupling_eV": 0.26, "r²SCAN_gap_with_the_coupling_eV": 0.14, "valence_top_at": "zone-boundary point k = (0.5, 0, 0)", "conduction_bottom_at": "zone-boundary point k = (0.5, 0.5, 0)", "valence_spin_splitting_meV": 0, "valence_spin_splitting_coefficient_α_eV_Å": 0, "conduction_spin_splitting_meV": 0, "conduction_spin_splitting_coefficient_α_eV_Å": 0}, "structure": {"cell": {"a": 7.569, "b": 4.33, "c": 8.55, "beta": 106.51}, "sites": [["Cs", "1a", 0, 0, 0], ["Cs", "1e", 0.5, 0.5, 0], ["Ce", "1f", 0, 0.5, 0.5], ["Sn", "1g", 0.5, 0, 0.5], ["Se", "2m", 0.2203, 0, 0.6859], ["Se", "2n", 0.2558, 0.5, 0.3132]], "relaxed_in": "r²SCAN+rVV10", "starting_structure": "a calculated one from the Alexandria database"}, "ground_state": {"method": "r²SCAN+rVV10", "program": "dft", "energy_above_hull_meV_per_atom": 72, "magnetic_order": "none"}, "notes_on_the_results": {"notes": ["In so narrow a gap the coupling may have inverted the bands, which this calculation doesn't check.", "Without the coupling, the conduction edge at the zone-boundary point k = (0, 0.5, 0.5) has three levels within 96 meV. With it, the second pair of levels there lies 217 meV higher than the first, and the third 316 meV higher. The closest fit to one threefold level has a split-off energy of 257 meV. That doesn't count as a value, since they may be unrelated f levels of Ce.", "Without the coupling, the valence edge isn't a threefold level that lies clear of the other bands, so it gets no split-off energy.", "The remaining notes are on the crystal's structure and ground state.", "In r²SCAN+rVV10, a gap as narrow as this crystal's is often half the real one, or less.", "Its Ce comes out tetravalent, with no moment, which is doubtful in a compound without N, O, F or Cl: in our tests Ce was trivalent in all 30 such compounds that had a gap and a measured structure, though most of their formulas ask for that. So the real crystal, if it exists, may have moments on Ce, and then a narrower gap or none, whatever the method's usual error."]}, "run_times": {"this_property": ["r²SCAN single point, 2 runs (8 atoms): 6 s (36 k-points) and 12 s (144 k-points) on 4 vCPUs (AMD EPYC).", "r²SCAN single point with band energies (8 atoms, 96 k-points, bands at 159 k-points): 17 s on 16 vCPUs (Intel Xeon).", "r²SCAN single point with band energies (8 atoms, 96 k-points, bands at 60 k-points): 16 s on 4 vCPUs (AMD EPYC).", "r²SCAN+SOC single point with band energies (8 atoms, 60 k-points, with a search for the band edges over many further k-points): 15 s on 16 vCPUs (Intel Xeon).", "Together these used 11 vCPU-minutes."]}}